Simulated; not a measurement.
{"formula": "LiBaAs", "space_group": "P-6m2", "property": "point defect", "of": {"defect": "interstitial Li"}, "method": {"name": "r²SCAN+rVV10 supercell at one k-point, searched from several starting structures in PBEsol, corrected for its size, and set against HSE06's band edges", "program": "VASP 6.6.1, with our DFT code for the band edges and the permittivity, and pydefect 0.10.1 for the correction"}, "notes": ["Charges from +1 to −1 were calculated, in a supercell of 48 atoms whose images lie 11.9 Å apart. There, at one mean-value k-point, away from Γ, VASP relaxed seven defect structures with PBEsol, and then, with r²SCAN+rVV10, the best at each charge that the defect held. A relaxation stops, often at its first step in the second functional, once it is predicted to gain under 4 meV more in the first or 8 meV in the second, and that gain is counted. One that runs out of steps may have up to 50 meV left. The size correction (after Kumagai and Oba) uses a static permittivity of 14 to 31 by axis.", "Each charge's spin was chosen at a k-point that splits degenerate levels, and in PBEsol unless another came close there, so a higher one may be the true one. Only its likeliest places were calculated, so a lower one may have been missed. Only the nearest neighbours are listed, so longer bonds may be left out.", "The remaining notes are on the crystal's structure and ground state.", "A real form can lie above another if it is made at high pressure or temperature. DFT can also misrank two forms, as r²SCAN puts rutile above anatase, and hcp Co above bcc."], "caution": "Some of these results are doubtful; see the notes after them.", "structure": {"cell": {"a": 4.506, "c": 4.571}, "sites": [["Li", "1a", 0, 0, 0], ["Ba", "1d", "1/3", "2/3", 0.5], ["As", "1e", "2/3", "1/3", 0]], "relaxed_in": "r²SCAN+rVV10", "starting_structure": "a calculated one from the Materials Project"}, "values": {"host_band_gap_eV": 1.22, "stable_charges": [1, 0], "further_charges_may_be_stable": true, "transition_levels": [{"charges": "+1/0", "above_valence_band_eV": 0.91, "below_conduction_band_eV": 0.32}], "formation_energy_with_fermi_level_at_valence_band_top_eV": {"+1": 0.11, "0": 1.01}, "formation_energy_with_fermi_level_in_mid_gap_eV": 0.72, "growth_for_these_energies": {"favours_the_defect": "most", "chemical_potentials_from_elements_at_0_K_eV": {"Li": -0.08}, "in_equilibrium_with": ["solid Li₄BaAs₂ from OQMD", "solid Ba₅As₃ from the Materials Project"]}, "opposite_growth": {"chemical_potentials_from_elements_at_0_K_eV": {"Li": -0.67}, "in_equilibrium_with": ["solid Li₄BaAs₂ from OQMD", "solid Ba₅As₄ (structure by analogy)"], "adds_to_formation_energy_eV": 0.59}, "unpaired_electrons": {"+1": 0, "0": 1}, "capture_of_a_carrier": {"charge_before": 0, "captures": "hole", "zero_phonon_line_eV": 0.91, "relaxation_energy_eV": 0.24, "mean_phonon_energy_meV": 33, "huang_rhys_factor": 7.2, "classical_barrier_to_nonradiative_capture_eV": 0.47, "emission_peak_if_radiative_eV": 0.67, "emission_width_at_300_K_eV": 0.28}}, "ground_state": {"method": "r²SCAN+rVV10", "program": "our DFT code", "energy_above_hull_meV_per_atom": 44, "magnetic_order": "none"}, "notes_on_the_results": {"notes": ["Aligned by the mean electrostatic potential, HSE06's valence-band top lies 0.24 eV below r²SCAN+rVV10's, and its conduction-band bottom 0.09 eV above r²SCAN+rVV10's, whose gap is 0.89 eV with the supercell's settings. Unless it is said below, a deep level stays put while those edges move, so its depth changes by that edge's shift.", "At a charge of +1, it has 2 As at 2.31 Å. At a charge of 0, with one unpaired electron and 38% of the atoms' spin on two Ba and one Li, it has 2 As at 2.37 Å and 1 Ba at 2.83 Å. At a charge of −1, with two unpaired electrons and 47% of the atoms' spin on three Ba and one Li, it has 2 As at 2.41 Å and 3 Ba at 2.87 to 2.93 Å.", "From its element at 0 K, whatever else that would form, it costs 0.08 eV less.", "At a charge of 0 the defect can capture a hole from the valence-band top, which frees 0.91 eV. The atoms then move, by 1.6 amu^½ Å in mass-weighted distance, and give 0.24 eV to phonons, so the emission peaks at 0.67 eV. Of that relaxation, 0.11 eV is the correction for the cell's size, mostly for the ions' polarisation beyond it. The motion and its forces are only those within the cell. By the forces that set off that motion, the phonons' mean energy is 33 meV, and so the Huang–Rhys factor is 7.2. That makes the band 0.21 eV wide at half its height in the cold, and 0.28 eV at 300 K. The two states' parabolas cross 0.47 eV up, which is the classical barrier to capture without light. Any error in HSE06's gap passes into these energies. Stiff modes rule the phonons' mean energy, so the Huang–Rhys factor is a lower bound. In our tests in GaN, this method's emission peaks were 0.15 to 0.9 eV too low.", "At a charge of −1 the defect has more electrons than its kind usually holds. The extra electrons may be trapped on the host's atoms beside it, and no run shows whether they would be lower if trapped far away.", "A charge more negative than 0 would be unusual for this defect, and isn't counted. Whether a charge more negative than 0 is stable isn't known, since that turns on an energy that this method can't give.", "These numbers aren't settled, and are only for information. With the Fermi level at the valence-band top, the formation energy came out at 2.10 eV at a charge of −1. Counted from the valence-band top, the runs put the level (0/−1) at 1.09 eV.", "The remaining notes are on the crystal's structure and ground state.", "The crystal lies 44 meV per atom above another structure of this formula, one built by analogy with a form of LiBaP, in space group P6_3/mmc.", "At its size, the gap in r²SCAN+rVV10 is typically 20 to 40% too narrow, by our tests, and can be under half the real one."], "on_the_method": {"known_error": "This sort of defect wasn't checked systematically, but donors' levels deeper than 0.1 eV were 0.4 eV from measured ones on average, and anion vacancies' 0.6 eV; formation energies were 0.5 eV off for Schottky and Frenkel pairs, nearly all in halides, and a like calculation of neutral oxygen vacancies was 0.8 eV off."}}, "run_times": {"this_property": ["Our DFT code, r²SCAN single point, 2 runs (3 atoms): 7 s (5×5×5 k-mesh) and 7 s (8×8×8 k-mesh) on 4 vCPUs (AMD EPYC).", "Our DFT code, r²SCAN single point with band energies, 2 runs (3 atoms, 7×7×7 k-mesh): 7 s (bands at 3 k-points) and 11 s (bands at 133 k-points) on 4 vCPUs (AMD EPYC).", "Our DFT code, HSE06 single point with band energies (3 atoms, 6×6×6 k-mesh, bands at 1 k-point): 21 s on 16 vCPUs (AMD EPYC).", "Our DFT code, r²SCAN single point with band energies (3 atoms, 7×7×7 k-mesh, bands at 4 k-points): 8 s on 4 vCPUs (Intel Xeon).", "Our DFT code, r²SCAN DFPT Γ-point phonons, permittivity and Born charges with their ground state (3 atoms, 7×7×7 k-mesh, further k-points of its own for the field's response): 59 s on 4 vCPUs (Intel Xeon).", "pydefect, finite-size charge corrections, 10 runs: 2 s each on 4 vCPUs (AMD EPYC), summing to 20 s.", "Its runs, timed or not, include those on the perfect crystal, and any on an element, but not those behind its hull of competing phases."]}}